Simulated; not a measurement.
{"formula": "C12H10N2NiO4", "space_group": "C2/c", "property": "band gap", "method": {"name": "HSE06, without phonons or spin–orbit coupling", "program": "dft", "known_error": "In our tests on 44 magnetic insulators of 3d metals, HSE06 missed the measured gap, mostly an edge of absorption, by 0.7 eV on average, and was usually too wide."}, "notes": ["Excitations within a partly filled d shell can absorb light far below this gap.", "Coordinates of k are in the reciprocal axes of the conventional cell.", "The remaining notes are on the crystal's structure and ground state.", "r²SCAN+rVV10 can choose the wrong magnetic order, or give one to a crystal that really has none."], "values": {"band_gap_eV": 4.19, "gap_type": "direct", "valence_top_at": "zone-boundary point k = (1, 0, 0)", "conduction_bottom_at": "zone-boundary point k = (1, 0, 0)", "least_direct_gap_eV": 4.19}, "structure": {"cell": {"a": 14.065, "b": 10.445, "c": 8.633, "beta": 89.71}, "sites": [["N", "8f", 0.0907, 0.22, 0.155], ["H", "8f", -0.0071, 0.1702, 0.9893], ["H", "8f", 0.1003, 0.015, 0.8556], ["H", "8f", 0.1971, 0.2614, 0.31], ["H", "8f", 0.1869, 0.3935, 0.8056], ["H", "8f", 0.2354, 0.5178, 0.0394], ["Ni", "4e", 0, 0.3517, 0.25], ["C", "8f", 0.0445, 0.4642, 0.5301], ["C", "8f", 0.0644, 0.1526, 0.0302], ["C", "8f", 0.1246, 0.0666, 0.9568], ["C", "8f", 0.1791, 0.2039, 0.2097], ["C", "8f", 0.2155, 0.0484, 0.0151], ["C", "8f", 0.2432, 0.1187, 0.1439], ["O", "8f", 0.0751, 0.3721, 0.4504], ["O", "8f", 0.0802, 0.4965, 0.1538]], "relaxed_in": "r²SCAN+rVV10", "starting_structure": "a measured one from the Crystallography Open Database"}, "ground_state": {"method": "r²SCAN+rVV10", "program": "dft", "energy_above_hull_meV_per_atom": 190, "band_gap_eV": 2.57, "magnetic_order": "antiferromagnetic"}, "notes_on_the_results": {"notes": ["The remaining notes are on the crystal's structure and ground state.", "Its volume ends 6% smaller than in the measured structure from which it began. The calculation leaves out thermal and zero-point expansion."]}, "run_times": {"this_property": ["HSE06 single point with band energies (58 atoms, 18 k-points, bands at 4 k-points, spin-polarised): 2.0 min on 32 vCPUs (AMD EPYC)."]}}